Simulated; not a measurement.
{"formula": "Ba8Ni6N7", "space_group": "C2/c", "property": "surface energy and band edges", "of": {"face": "(0 1 0)", "termination": "2 Ba, with 2 N at 1.50 Å beneath it as cut"}, "method": {"name": "r²SCAN on a slab, with HSE06 for the band edges that are marked so", "program": "dft", "known_error": "Magnets with a gap are untested, and on ten faces of other crystals ionisation energies were on average 0.8 eV too low in r²SCAN and 0.4 eV off in HSE06, and up to 1.7 and 1.1 too low."}, "notes": ["The slab was started in the crystal's magnetic order, and no other was tried at the face.", "The band edges given are the crystal's own.", "The surface stress is rough: in our test on one face of a metal, it went from 0.8 to 1.9 N/m with the mesh and the thickness.", "The moments are sizes, for each element's outermost atoms, however deep those lie. Each is within a sphere whose radius is about 0.4 of its atom's shortest bond, so a change in that bond at the face changes the value by that alone.", "The cut isn't flat, but goes round some atoms.", "The cut breaks 12.8 Ba–N (2.74 to 3.01 Å) bonds per nm², for the two new faces together.", "The slab's atoms weren't shaken in DFT, so any distortion that orders the orbitals at the face may have been missed. In our tests with a U on six faces whose ions have a choice of orbitals, shaking lowered two surface energies, by 12 and 23%.", "The slab is bare and stoichiometric. A learned potential (PET-OMat) chose its cut and starting positions, from which r²SCAN relaxed it, with its middle held. A reconstruction may have been missed.", "The remaining notes are on the crystal's structure and ground state.", "r²SCAN can choose the wrong magnetic order, or give one to a crystal that really has none."], "caution": "Some of these results are doubtful; see the notes after them.", "structure": {"cell": {"a": 9.517, "b": 16.61, "c": 12.004, "beta": 107.03}, "sites": [["Ba", "4e", 0, 0.2473, 0.25], ["Ba", "4e", 0, 0.9177, 0.25], ["Ba", "8f", 0.0651, 0.298, 0.6033], ["Ba", "8f", 0.0855, 0.4678, 0.1429], ["Ba", "8f", 0.207, 0.0896, 0.1001], ["Ni", "8f", 0.1391, 0.0793, 0.3858], ["Ni", "8f", 0.2475, 0.119, 0.6013], ["Ni", "8f", 0.2479, 0.2085, 0.8669], ["N", "4c", 0.25, 0.25, 0], ["N", "4e", 0, 0.0851, 0.25], ["N", "4e", 0, 0.5922, 0.25], ["N", "8f", 0.1946, 0.4418, 0.5001], ["N", "8f", 0.238, 0.1691, 0.7286]], "relaxed_in": "r²SCAN", "starting_structure": "a calculated one from the Materials Project", "slab": {"atoms": 126, "thickness_A": 24.9, "surface_cell": {"a": 9.52, "b": 12.0, "gamma": 73.0}}}, "values": {"surface_energy_J_per_m2": 0.66, "ionisation_energy_eV": 2.34, "electron_affinity_eV": 2.2, "ionisation_energy_hse06_eV": 2.69, "electron_affinity_hse06_eV": 1.9, "work_function_eV": 2.3, "gap_at_face_eV": 0.0, "tensile_surface_stress_averaged_over_directions_N_per_m": 0.8, "outer_atoms_move_out_from_slab_middle_A": {"Ba": -0.31}, "moment_within_spheres_of_topmost_atoms_μB": {"Ni": 0.31}, "their_moment_within_spheres_in_the_crystal_μB": {"Ni": 0.47}}, "ground_state": {"method": "r²SCAN", "program": "dft", "energy_above_hull_meV_per_atom": 4, "magnetic_order": "ferrimagnetic"}, "notes_on_the_results": {"notes": ["The slab has next to no gap. That may be because its faces have states of their own, but also because its d or f electrons have filled other orbitals than in the crystal, so all its values are doubtful.", "HSE06 was run on a mesh that is coarse for a slab with no gap, so its band edges are less sure.", "Another cut of this face gives 0.74 J/m².", "The remaining notes are on the crystal's structure and ground state.", "In its magnetic order, a distortion shifts atoms by up to 0.02 Å, which is averaged out in the structure that is given.", "Calculated moments can open a gap as narrow as this crystal's in one that is really a metal, as r²SCAN's do in TaSe₂, though a real gap may also be wider."]}, "run_times": {"this_property": ["The learned potential PET-OMat, first guess at the structure, which DFT may not use (42 atoms): 14 s on 4 vCPUs (AMD EPYC).", "The learned potential PET-OMat, screening and relaxations of candidate slabs, 4 runs: from 1.8 min (at most 96 atoms, 1 face) to 11 min (at most 188 atoms, 7 faces) on 16 vCPUs, summing to 23 min.", "r²SCAN relaxation in a fixed cell, 10 runs (spin-polarised, cell with vacuum): from 6.6 min (84 atoms, 6 k-points, 5 steps) to 44 min (84 atoms, 6 k-points, 16 steps) on 16 vCPUs, summing to 2.8 h.", "r²SCAN relaxation in a fixed cell, 4 runs (126 atoms, 12 k-points, spin-polarised, cell with vacuum): from 5.6 min (4 steps) to 30 min (7 steps) on 32 vCPUs, summing to 84 min.", "r²SCAN single point, 18 runs (spin-polarised): from 2.6 min (42 atoms, 45 k-points) to 35 min (126 atoms, 9 k-points, cell with vacuum) on 16 vCPUs, summing to 3.4 h.", "r²SCAN single point, 5 runs (126 atoms, 30 k-points, spin-polarised, cell with vacuum): 24 to 47 min each on 32 vCPUs (Intel Xeon), summing to 3.1 h.", "r²SCAN single point with band energies (126 atoms, 30 k-points, bands at 14 k-points, spin-polarised, cell with vacuum): 26 min on 32 vCPUs (Intel Xeon).", "r²SCAN single point with band energies, 3 runs (spin-polarised): from 54 s (42 atoms, 12 k-points, bands at 1 k-point) to 29 min (126 atoms, 9 k-points, bands at 14 k-points, cell with vacuum) on 16 vCPUs, summing to 32 min.", "HSE06 single point with band energies, 2 runs (42 atoms, 8 k-points, bands at 6 k-points, spin-polarised): 4.5 to 6.3 min each on 32 vCPUs (Intel Xeon).", "PBEsol+U single point, 4 runs (42 atoms, 3 k-points, spin-polarised): 34 to 53 s each on 4 vCPUs (AMD EPYC), summing to 3.0 min.", "PBEsol+U search for the lowest filling of the orbitals (42 atoms, 3 k-points, spin-polarised, light settings): 3.9 min on 4 vCPUs (AMD EPYC).", "HSE06 single point with band energies (42 atoms, 8 k-points, bands at 5 k-points, spin-polarised): 6.3 min on 32 vCPUs (AMD EPYC).", "HSE06 single point, 4 runs (84 atoms, spin-polarised, cell with vacuum): from 32 min to 1.7 h (both of those: 6 k-points) on 32 vCPUs (Intel Xeon), summing to 3.5 h.", "HSE06 single point, with its SCF unconverged (84 atoms, 6 k-points, spin-polarised, cell with vacuum): 52 min on 32 vCPUs (Intel Xeon).", "HSE06 single point, out of memory (84 atoms, 6 k-points, spin-polarised, cell with vacuum): 86 s on 16 vCPUs (AMD EPYC).", "Together these used 421 vCPU-hours.", "These runs were for 5 cuts of its faces together."]}}